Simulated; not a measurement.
{"material": "amorphous SiO₂/largely crystalline HfO₂ with an oxide layer of Pr, at 10.9×10¹⁴ cations/cm²", "family": "thinner and thicker dipole layers between amorphous silica and largely crystalline hafnia", "design": {"dopant": "Pr", "codopant": null, "share": 50, "cations": 12}, "added_cations_1e14_per_cm2": {"Pr": 10.88}, "method": "Learned potentials made this structure. NEP89 quenched the two films, and PET-MAD relaxed them, and then, with every mass set to 25 u, melted the middle of the stack at 5000 K, held it at 3200 K for 4.5 ps, cooled it to 1400 K in 9 ps and then to 100 K, and relaxed it. r²SCAN in our DFT code at 500 eV (PAW, Γ point, dipole correction) then relaxed it for up to 12 steps, towards 0.12 eV/Å. Atoms tagged 0 stayed where the potentials put them, and those tagged 2 moved as one body. The undoped stacks' and crystalline oxides' values were calculated beforehand in our DFT code, with the same PAW files. A threshold shift is the vacuum step of a blank, which is the same stack with a layer of HfO₂, less this stack's. The learned potential is poor for open 4f shells, so it melted La in place of Pr, and only the DFT relaxation tells the two apart. There Pr is trivalent, with its 4f electrons held in the core, so their levels are left out of the gap. The blank's layer has as many cations as this one. What HSE06 adds to the blank is taken from a blank with eight. No cell was tested for whether bonds still join the silica to the hafnia.", "check_against_measurements": "At this dose the method failed its check. With La, Al and Y, mean shifts from the blank were 0.37 V off, where predicting no shift gives 0.29, though the three came out in the measured order. From the stack with no layer, which wasn't the check's zero, they were 0.20 V off. The measured values were interpolated or scaled from other doses, and the other elements and quantities are unchecked at this one. No measured shift was compared for Pr.", "limits": "There is no silicon channel, gate metal or fixed charge, and the layer was put at the interface by hand. The potentials have no explicit long-range electrostatics. PET-MAD's energies favour large dipoles more than r²SCAN's do, so it probably exaggerates differences between layers. The slab's free faces can set its gap. The melt's height is fixed by an assumed volume for each oxide, which the added thickness mostly repeats.", "note": "This is one small glass. Its step scatters from glass to glass by 0.6 to 1.2 V, depending on the layer, so only the mean of many is a prediction. A state's shares are as our DFT code divides it among the atoms, and another division would give other shares.", "caution": "Some of these results are doubtful; see the notes after them.", "zero_of_the_shifts": "The blank only adds HfO₂ to HfO₂, which should shift nothing, yet its vacuum step lies 0.41 ± 0.05 V from that of the stack with no layer, for an unknown cause. So the zero of these shifts is unsure by about that much, and those from the blank were mostly more negative than the measured ones.", "threshold_shift_of_all_cells_V": {"mean": -0.858, "standard_error": 0.08, "cells": 127, "mean_from_the_stack_with_no_layer": -0.445}, "r2SCAN": {"vacuum_step_hafnia_less_silica_eV": -1.355, "slab_gap_eV": 3.838, "highest_filled_state_shares": {"Si": 0.0, "O": 0.95, "Hf": 0.04, "Pr": 0.02}, "lowest_empty_state_shares": {"Si": 0.0, "O": 0.41, "Hf": 0.59, "Pr": 0.0}, "threshold_shift_V": -1.206, "largest_force_left_eV_per_angstrom": 0.121, "dopants": {"Pr": {"effective_coordination_number": 5.85, "oxygen_bond_angstrom": 2.446, "share_of_its_oxygens_on_Si": 0.56, "share_of_its_oxygens_on_Hf": 0.49}}, "Si_O_Si_bridges": 36, "oxygens_on_one_Si": 24, "O_O_bonds": 0}, "structure_from_the_learned_potentials": {"cell_angstrom": [10.5, 10.5, 31.0], "elements": "Si O O O O O Si Si Si O O Si O O O O Si O Si O O Si Si O O O Si O O Si O O Si Si O Si O Si O O Si Si Si O O O O O Si O O O O O O O O O Si O O O Si O Si O Si O O O Si O Hf Hf Hf O O O O O O O O O O O O Hf Hf Hf O O Hf Hf Hf O Hf Hf O Hf Hf O O O O O Hf O O O Hf Hf O Hf O O O Hf O Hf O O O O O O O O Hf O O O O O O Hf Hf Hf O Hf O O O O Pr O Pr Pr Pr O O Pr O O O Pr O Pr O O Pr O O Pr O O O O Pr Pr O O O Pr", "tags": "111000101110100101011000000101000111100011001001010100101011011010010101222211222112211111121122212121211122111121112212211112222212212122211122111111111111111111111111111111", "positions_angstrom": [[9.973, 3.666, 12.45], [9.006, 5.269, 9.914], [5.022, 8.665, 12.072], [1.648, 9.165, 5.675], [3.771, 7.743, 5.297], [7.476, 1.032, 5.938], [0.996, 6.58, 18.107], [8.667, 5.42, 8.351], [1.83, 7.605, 14.444], [9.927, 6.959, 18.325], [4.758, 8.098, 19.189], [5.131, 8.196, 6.084], [0.206, 0.121, 13.501], [7.151, 5.95, 8.231], [3.136, 3.356, 7.24], [7.031, 5.383, 16.809], [9.757, 3.975, 6.329], [8.907, 2.773, 11.61], [4.71, 3.02, 7.212], [0.663, 7.972, 20.65], [1.914, 4.34, 9.394], [0.182, 9.459, 6.291], [2.316, 7.725, 5.993], [6.136, 0.165, 7.96], [9.752, 8.157, 5.954], [8.655, 4.036, 7.517], [6.038, 0.501, 6.4], [0.747, 8.598, 15.22], [9.465, 2.635, 5.524], [1.776, 4.886, 10.909], [4.958, 1.707, 6.274], [1.26, 6.576, 5.574], [10.224, 6.617, 6.139], [4.157, 9.348, 10.887], [6.055, 2.683, 15.235], [7.273, 2.803, 11.394], [0.07, 0.597, 16.14], [5.891, 5.716, 7.242], [1.317, 1.88, 8.542], [0.708, 3.971, 7.046], [5.745, 1.199, 9.235], [5.393, 2.439, 13.763], [0.189, 0.71, 8.701], [9.818, 6.382, 7.71], [9.155, 7.638, 11.311], [0.458, 9.828, 7.867], [9.933, 0.17, 5.575], [6.935, 1.727, 10.215], [9.016, 1.282, 6.291], [3.176, 5.268, 11.529], [6.062, 6.858, 6.068], [0.086, 0.343, 10.245], [9.345, 1.273, 7.912], [4.539, 5.926, 8.134], [3.705, 7.989, 9.922], [2.402, 7.455, 7.603], [9.429, 5.211, 12.472], [9.585, 5.311, 5.4], [0.809, 10.216, 14.989], [0.761, 6.178, 10.894], [4.741, 8.423, 7.655], [2.803, 10.14, 11.392], [9.613, 6.148, 11.134], [5.104, 2.772, 8.757], [6.68, 6.543, 15.658], [5.697, 9.625, 5.578], [1.774, 3.389, 8.111], [0.992, 3.65, 11.758], [5.662, 4.224, 6.642], [6.764, 2.188, 12.86], [3.788, 7.325, 8.41], [4.861, 0.14, 10.108], [4.343, 4.438, 25.263], [7.843, 9.69, 25.281], [6.092, 1.773, 24.166], [7.843, 0.658, 23.889], [6.994, 10.361, 15.265], [4.307, 9.819, 16.889], [6.094, 8.396, 25.651], [4.344, 3.185, 23.678], [7.846, 8.44, 23.696], [5.766, 6.787, 22.09], [9.578, 2.24, 22.097], [6.09, 5.585, 25.696], [6.089, 0.339, 25.702], [9.105, 9.923, 18.322], [6.166, 1.479, 22.08], [3.848, 7.836, 17.362], [4.299, 0.728, 21.347], [4.332, 7.896, 21.222], [2.59, 1.561, 22.127], [4.343, 0.657, 23.881], [9.39, 8.482, 19.577], [1.057, 2.553, 21.219], [4.342, 9.692, 25.278], [0.842, 0.659, 23.882], [0.842, 4.439, 25.269], [8.657, 4.101, 21.72], [4.345, 8.437, 23.695], [6.379, 2.467, 20.005], [7.841, 4.438, 25.267], [2.046, 8.196, 12.99], [2.592, 0.342, 25.699], [7.076, 1.683, 17.989], [5.638, 9.524, 21.524], [4.344, 5.79, 20.28], [2.594, 7.028, 24.176], [9.589, 3.146, 25.642], [5.718, 3.814, 18.586], [8.238, 3.379, 19.831], [4.551, 4.676, 21.902], [1.01, 5.905, 21.354], [9.596, 8.398, 25.652], [7.482, 10.215, 21.856], [2.412, 4.323, 21.593], [4.404, 3.664, 13.409], [7.843, 5.913, 23.883], [9.592, 1.776, 24.17], [2.679, 6.97, 22.113], [9.594, 7.029, 24.177], [2.594, 5.586, 25.696], [3.005, 9.584, 21.306], [9.287, 9.395, 21.557], [0.547, 0.588, 20.583], [4.472, 2.939, 20.81], [2.594, 3.146, 25.634], [0.838, 3.186, 23.685], [9.594, 0.341, 25.703], [2.593, 1.775, 24.165], [7.842, 3.186, 23.681], [6.004, 7.78, 16.517], [9.592, 5.586, 25.697], [0.844, 5.911, 23.882], [3.257, 7.598, 15.289], [0.843, 8.436, 23.695], [6.815, 3.337, 16.915], [0.843, 9.693, 25.277], [6.093, 7.028, 24.175], [6.091, 3.144, 25.636], [0.977, 9.578, 21.722], [6.566, 4.292, 21.378], [9.537, 6.042, 22.064], [4.344, 5.911, 23.878], [2.593, 8.398, 25.649], [0.593, 8.937, 11.396], [8.112, 6.789, 14.977], [8.611, 1.288, 14.749], [2.732, 0.986, 17.316], [5.107, 9.416, 14.508], [7.498, 8.071, 19.63], [4.115, 5.845, 17.358], [5.247, 5.839, 12.116], [10.101, 3.208, 13.973], [3.271, 2.996, 16.706], [1.92, 7.908, 17.84], [3.33, 4.955, 15.361], [1.323, 6.057, 14.414], [9.511, 1.635, 18.663], [7.627, 0.687, 20.182], [1.627, 5.886, 19.439], [9.77, 5.282, 15.457], [5.58, 6.073, 14.52], [6.594, 4.244, 11.276], [2.34, 1.349, 12.801], [8.754, 3.115, 16.474], [1.539, 2.443, 19.197], [4.526, 1.082, 13.614], [10.485, 4.204, 20.759], [6.508, 9.891, 18.153], [3.18, 4.146, 18.879], [1.126, 5.415, 16.976], [2.353, 0.269, 14.936], [4.836, 0.859, 19.439], [6.396, 6.083, 19.192]]}, "structure_after_r2SCAN": {"cell_angstrom": [10.5, 10.5, 31.0], "elements": "Si O O O O O Si Si Si O O Si O O O O Si O Si O O Si Si O O O Si O O Si O O Si Si O Si O Si O O Si Si Si O O O O O Si O O O O O O O O O Si O O O Si O Si O Si O O O Si O Hf Hf Hf O O O O O O O O O O O O Hf Hf Hf O O Hf Hf Hf O Hf Hf O Hf Hf O O O O O Hf O O O Hf Hf O Hf O O O Hf O Hf O O O O O O O O Hf O O O O O O Hf Hf Hf O Hf O O O O Pr O Pr Pr Pr O O Pr O O O Pr O Pr O O Pr O O Pr O O O O Pr Pr O O O Pr", "tags": "111000101110100101011000000101000111100011001001010100101011011010010101222211222112211111121122212121211122111121112212211112222212212122211122111111111111111111111111111111", "positions_angstrom": [[9.951, 3.442, 12.345], [8.969, 5.141, 9.896], [4.966, 8.54, 11.947], [1.648, 9.165, 5.675], [3.771, 7.743, 5.297], [7.476, 1.032, 5.938], [0.712, 6.117, 17.678], [8.667, 5.42, 8.351], [1.574, 7.267, 14.114], [9.622, 6.454, 17.738], [4.442, 7.573, 18.793], [5.131, 8.196, 6.084], [-0.171, -0.263, 13.246], [7.151, 5.95, 8.231], [3.136, 3.356, 7.24], [6.726, 4.997, 16.481], [9.757, 3.975, 6.329], [8.754, 2.566, 11.676], [4.71, 3.02, 7.212], [0.241, 7.412, 20.192], [1.955, 4.373, 9.358], [0.182, 9.459, 6.291], [2.316, 7.725, 5.993], [6.136, 0.165, 7.96], [9.752, 8.157, 5.954], [8.655, 4.036, 7.517], [6.038, 0.501, 6.4], [0.507, 8.236, 14.948], [9.465, 2.635, 5.524], [1.714, 4.835, 10.889], [4.958, 1.707, 6.274], [1.26, 6.576, 5.574], [10.224, 6.617, 6.139], [4.058, 9.297, 10.829], [5.402, 2.547, 14.987], [7.136, 2.736, 11.368], [-0.213, 0.223, 15.87], [5.891, 5.716, 7.242], [1.317, 1.88, 8.542], [0.708, 3.971, 7.046], [5.687, 1.162, 9.224], [4.999, 2.088, 13.492], [0.189, 0.71, 8.701], [9.818, 6.382, 7.71], [8.979, 7.449, 11.319], [0.458, 9.828, 7.867], [9.933, 0.17, 5.575], [6.889, 1.649, 10.184], [9.016, 1.282, 6.291], [3.075, 5.235, 11.58], [6.062, 6.858, 6.068], [0.061, 0.374, 10.244], [9.345, 1.273, 7.912], [4.539, 5.926, 8.134], [3.694, 7.895, 9.913], [2.402, 7.455, 7.603], [9.348, 4.965, 12.449], [9.585, 5.311, 5.4], [0.513, 9.846, 14.696], [0.65, 6.082, 10.884], [4.741, 8.423, 7.655], [2.644, 9.978, 11.227], [9.518, 5.985, 11.169], [5.104, 2.772, 8.757], [6.408, 6.14, 15.306], [5.697, 9.625, 5.578], [1.774, 3.389, 8.111], [0.903, 3.514, 11.552], [5.662, 4.224, 6.642], [6.49, 2.066, 12.749], [3.788, 7.325, 8.41], [4.778, 0.094, 10.066], [3.905, 3.83, 24.759], [7.406, 9.083, 24.777], [5.655, 1.166, 23.662], [7.405, 0.051, 23.385], [6.75, 10.112, 15.067], [3.96, 9.38, 16.538], [5.657, 7.788, 25.146], [3.906, 2.577, 23.174], [7.409, 7.832, 23.192], [5.364, 6.224, 21.6], [9.157, 1.645, 21.591], [5.653, 4.978, 25.192], [5.652, -0.268, 25.198], [8.721, 9.372, 17.819], [5.741, 0.918, 21.576], [3.541, 7.39, 16.975], [3.879, 0.159, 20.847], [3.905, 7.343, 20.777], [2.138, 0.956, 21.628], [3.905, 0.05, 23.377], [9.018, 7.934, 19.054], [0.651, 2.002, 20.702], [3.905, 9.084, 24.774], [0.405, 0.051, 23.378], [0.405, 3.832, 24.764], [8.227, 3.518, 21.225], [3.908, 7.83, 23.191], [5.957, 1.923, 19.51], [7.404, 3.83, 24.763], [1.84, 7.99, 12.73], [2.155, -0.266, 25.195], [6.731, 1.241, 17.53], [5.21, 8.972, 21.076], [3.878, 5.254, 19.843], [2.157, 6.42, 23.671], [9.152, 2.538, 25.138], [5.297, 3.313, 18.146], [7.833, 2.849, 19.342], [4.092, 4.074, 21.408], [0.565, 5.348, 20.902], [9.158, 7.79, 25.148], [7.071, 9.647, 21.332], [1.966, 3.741, 21.118], [3.77, 3.04, 13.038], [7.406, 5.306, 23.379], [9.154, 1.169, 23.666], [2.248, 6.381, 21.636], [9.157, 6.421, 23.672], [2.157, 4.979, 25.192], [2.582, 9.01, 20.812], [8.894, 8.866, 21.071], [0.131, 0.02, 20.013], [4.012, 2.374, 20.302], [2.156, 2.539, 25.13], [0.401, 2.578, 23.18], [9.156, -0.266, 25.199], [2.155, 1.167, 23.661], [7.405, 2.578, 23.177], [5.712, 7.402, 16.111], [9.155, 4.979, 25.192], [0.407, 5.303, 23.378], [3.011, 7.188, 14.925], [0.406, 7.829, 23.19], [6.483, 2.942, 16.533], [0.405, 9.085, 24.773], [5.656, 6.421, 23.671], [5.654, 2.536, 25.131], [0.541, 9.051, 21.226], [6.126, 3.726, 20.894], [9.094, 5.487, 21.582], [3.907, 5.303, 23.374], [2.155, 7.791, 25.144], [0.376, 8.81, 11.24], [7.823, 6.381, 14.61], [8.412, 0.946, 14.323], [2.342, 0.568, 16.954], [4.846, 9.104, 14.305], [7.147, 7.546, 19.163], [3.861, 5.409, 16.961], [5.172, 5.932, 11.847], [10.257, 2.867, 13.796], [2.806, 2.596, 16.255], [1.632, 7.45, 17.505], [3.026, 4.563, 14.919], [1.038, 5.741, 14.04], [9.14, 1.078, 18.163], [7.228, 0.134, 19.68], [1.211, 5.35, 19.012], [9.517, 4.922, 15.187], [5.299, 5.672, 14.155], [6.533, 4.196, 11.215], [2.117, 1.231, 12.627], [8.403, 2.722, 15.933], [1.137, 1.931, 18.699], [4.344, 0.634, 13.305], [10.054, 3.646, 20.287], [6.212, 9.417, 17.658], [2.771, 3.693, 18.37], [0.968, 4.972, 16.551], [2.037, -0.06, 14.62], [4.47, 0.311, 18.962], [5.926, 5.577, 18.8]]}, "notes_on_the_results": {"known_limit": "Where our DFT code holds a lanthanide's 4f shell in the core, it uses pslibrary's PAW files with an added f projector. That projector was set by agreement with VASP, so a repeat in VASP isn't wholly independent. "}, "run_times": ["melt and quench of 2 cells with the learned potential PET-MAD, 64 runs (174 atoms): 2,315 to 6,805 s each on 4 vCPUs (AMD EPYC, Intel Xeon).", "r²SCAN relaxation in our DFT code, 128 runs (174 atoms): 188 to 1,014 s each on 16 vCPUs (AMD EPYC, Intel Xeon).", "HSE06 single point in our DFT code, 4 runs (174 atoms): 614 to 946 s each on 16 vCPUs (AMD EPYC, Intel Xeon)."]}